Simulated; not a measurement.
{"formula": "SrMnGe2S6", "space_group": "C2/c", "property": "magnetic ground state among collinear orders", "method": {"name": "r²SCAN+rVV10", "program": "dft", "known_error": "On insulators without a U in our tests, it told rightly whether a magnet has a net moment or is an antiferromagnet in 124 of 135, missed measured ordered moments by 0.4 μB on average, and gave an order to 9 of 22 that really have none. Its competing phases and elements may have used any of our builds. Put on one zero, their energies agreed within 0.13 meV per atom in nine of ten, but about one magnetic run in fifty ended in another state."}, "notes": ["The moments are spins alone, and a site's is that within a sphere whose radius is about 0.4 of its atom's shortest bond.", "Without a U, the gap in r²SCAN+rVV10 of a compound with moments on an open d shell can be several times too narrow."], "caution": "Some of these results are doubtful; see the notes after them.", "values": {"magnetic_order": "antiferromagnetic", "kind_of_order_is_decided_in_this_method": true, "net_moment_μB_per_formula_unit": 0.0, "site_moments_μB": {"Mn": [4.15, -4.15]}, "list_of_orders": [{"order": "the ground state's order (spins opposed in all of the Mn–Mn pairs at 6.12 Å and all at 6.66 Å)", "energy_meV_per_magnetic_atom": -4.2}, {"order": "spins opposed in half of the Mn–Mn pairs at 6.12 Å and none at 6.66 Å", "energy_meV_per_magnetic_atom": -3.4}, {"order": "spins opposed in none of the Mn–Mn pairs at 6.12 Å and all at 6.66 Å", "energy_meV_per_magnetic_atom": -3.1}, {"order": "spins opposed in half of the Mn–Mn pairs at 6.12 Å and half at 6.66 Å", "energy_meV_per_magnetic_atom": -3.0}, {"order": "parallel spins", "energy_meV_per_magnetic_atom": 0}]}, "structure": {"cell": {"a": 12.637, "b": 12.204, "c": 6.786, "beta": 109.22}, "sites": [["Sr", "4e", 0, 0.1241, 0.25], ["Mn", "4e", 0, 0.7651, 0.25], ["Ge", "8f", 0.198, 0.4262, 0.2104], ["S", "8f", 0.1171, 0.0793, 0.6883], ["S", "8f", 0.1334, 0.2661, 0.081], ["S", "8f", 0.1324, 0.4345, 0.4862]], "relaxed_in": "r²SCAN+rVV10", "starting_structure": "a calculated one from the Alexandria database"}, "ground_state": {"method": "r²SCAN+rVV10", "program": "dft", "energy_above_hull_meV_per_atom": 109}, "notes_on_the_results": {"notes": ["By their coarse meshes of k-points, the list's energies can be several meV off.", "Spins are opposed in all of the Mn–Mn pairs at 6.12 Å and in all at 6.66 Å. The spins form alternating (110) layers, 4.0 to 4.5 Å apart. With its spins parallel, the net moment is 5.00 μB per formula unit, which counts the spin outside the spheres too.", "This is the lowest state found from nine collinear starts. The list's distances and energies, per Mn, are from rougher runs with fewer k-points, on the structure relaxed from parallel spins. With the full k-points, and relaxed only where that promised a gain, this state lies 4.1 meV per Mn below parallel spins. Relaxing this order promised next to no gain, so its structure is the one to which the parallel start relaxed. The list leaves out further states, from −2.9 up."]}}